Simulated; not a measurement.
{"material": "amorphous WO₃", "defect": "interstitial Na", "method": "These results are calculated by density functional theory, in the hybrid HSE06 unless a key names another functional. The film is modelled by 6 periodic cells, with no surface, which were chosen from 7 for a low energy and a wide gap. First the learned potential PET-MAD-S 1.6 quenched them from the melt at about 70 K/ps, with springs to keep hot anions from pairing. r²SCAN then aged each by keeping whichever of over 100 local disturbances lowered it, and r²SCAN+rVV10 relaxed it to zero stress. Plain r²SCAN then relaxed its atoms once more. Each site is a random hollow of a cell. The film only relaxes about the defect, and isn't melted or annealed with it, so an impurity that was there during growth may be bonded otherwise. The search can move the defect by a bond or more, and to another place at each charge. Our plane-wave PAW DFT code relaxed each charge at fixed volume and spin, first in r²SCAN (500 eV) from distorted starts and from the neighbouring charges' structures, and then in HSE06 (450 eV) from the best of those, at Γ. Spin–orbit coupling and zero-point motion are left out. Charged cells have Kumagai and Oba's correction, and vertical levels that of Gake et al., both in our own code, with the film's dielectric constants from perturbation theory in r²SCAN, at Γ in one to three of its cells.", "known_error": "In our tests, mostly on vacancies, H and main-group guests in oxides and nitrides, a site's thermodynamic level in HSE06 moved by 0.05 eV in VASP at the same structures (root mean square), by 0.2 in a cell four times as large, and by 0.2 with 60% more starts, which moved a mean of six sites by 0.1. Most hardly moved, and a few by 1 eV or more. Those starts moved HSE06's vertical levels by 0.4 eV, and formation energies in both HSE06 and r²SCAN by 0.2, apart from two sites in Si₃N₄. Where we compared them, HSE06's gaps of such cells lay from about 1.5 eV under measured ones (SiO₂ and AlN) to about 1 over (Nb₂O₅), so whether a level near an edge is in a real film's gap isn't settled.", "check_against_measurements": "In HSE06, eleven vertical levels in amorphous oxides were 0.9 eV from measured absorption, photoemission and detrapping energies (root mean square), which misses our bar of 0.6, though an absorption also has the attraction that these leave out. The error in a change was 1.2 eV, against 2.1 for predicting none. HSE06's thermodynamic levels in two silicate glasses failed against redox potentials in melts: under 80% of pairs were in order, and changes were worse than predicting none. A melt compensates each charge and these cells don't, and the errors follow the defect's charge, by about 1 eV for each unit.", "definitions": "A level is the Fermi level at which two relaxed charges are equal in energy, whatever barrier lies between them. A vertical level keeps the atoms of its first charge, and has no attraction between electron and hole. Each method's edges are its own highest filled and lowest empty levels of the same cell with nothing added. They can be tail states, and they and the film's own traps can lie on the miscoordinated atoms that a fast quench leaves. U is the level at which a charge gains an electron less that at which it loses one. It is given only at sites where every carrier is on or beside the defect, and the spin on the Na changes in both steps with no bond between anions made or broken, so its mean needn't be the difference of the mean levels. A carrier counts as spread if under about half of it lies in a sphere of 15 atoms' volume. So small a cell can't hold a shallow, hydrogen-like state. A state with no unpaired electron is spin-restricted. Each method has its own state of each charge, which is the lowest that it found, except that one with a spread carrier has to be 0.7 eV lower to count, and one with a carrier trapped elsewhere 0.5 eV. Charges that weren't tried can be lower, as the film itself can trap further carriers. A bond is any contact within 0.45 Å of the covalent radii's sum that no third atom bridges at over 80°. Formation energies have the Fermi level at the method's own valence edge, and exchange atoms with bcc Na. They leave out what the glass itself gained, where undoing the defect shows a gain. If the Na held all the change, its formal valence would be the charge. An atom's spin or share is that in its Voronoi cell.", "charges_tried": ["+1", "0"], "site": "4 of 6", "place_angstrom": [6.71, 7.45, 7.45], "the_host_cells_atoms_by_number_of_bonds_in_r2scan": {"O": {"1": 19, "2": 57, "3": 5}, "W": {"4": 2, "5": 10, "6": 15}}, "structure_before_relaxing_made_from_the_r2scan_host": {"lattice_angstrom": [[11.431, 1.325, -2.055], [1.124, 13.928, 0.415], [-1.978, 0.511, 13.514]], "positions_angstrom": {"O1": [3.2, 6.25, 3.5], "O2": [7.05, 8.84, 0.23], "O3": [9.49, 2.51, 4.41], "O4": [0.54, 2.2, 6.27], "O5": [6.34, 2.39, -1.17], "O6": [10.69, 13.88, 4.27], "O7": [8.64, 14.05, 0.04], "O8": [5.62, 5.25, 11.25], "O9": [0.98, 9.41, 4.62], "O10": [8.27, 1.35, 2.01], "O11": [3.56, 6.27, 8.43], "O12": [8.55, 11.13, 5.32], "O13": [7.26, 13.14, 9.06], "O14": [10.4, 10.38, 7.37], "O15": [6.37, 2.67, 10.23], "O16": [5.33, 1.61, 7.97], "O17": [4.33, 9.61, 0.04], "O18": [4.48, 1.86, 2.09], "O19": [3.82, 9.11, 11.07], "O20": [3.67, 11.25, 3.36], "O21": [5.76, 5.22, 2.84], "O22": [-1.03, 11.6, 11.12], "O23": [11.24, 13.14, 6.63], "O24": [1.69, 2.3, 2.77], "O25": [0.17, 7.89, 0.88], "O26": [0.58, 6.69, 4.61], "O27": [1.44, 10.35, 10.63], "O28": [2.45, 7.39, 6.14], "O29": [1.41, 13.64, 7.34], "O30": [6.01, 12.01, 4.44], "O31": [4.66, 12.46, 0.79], "O32": [6.53, 11.62, 7.15], "O33": [4.87, 10.56, 9.06], "O34": [4.22, 13.76, 3.25], "O35": [3.7, 3.9, 9.62], "O36": [6.01, 10.63, 2.2], "O37": [5.68, 4.47, 7.84], "O38": [2.9, 1.15, 5.2], "O39": [2.17, 9.23, 2.4], "O40": [11.5, 11.4, 4.9], "O41": [1.48, 4.35, 5.12], "O42": [3.83, 5.21, 6.0], "O43": [-1.5, 8.32, 5.34], "O44": [10.07, 16.51, 0.05], "O45": [10.23, 1.67, 7.07], "O46": [4.93, 12.65, 12.96], "O47": [3.14, -0.08, 7.71], "O48": [6.78, 2.59, 3.75], "O49": [1.82, 11.63, 5.4], "O50": [3.94, 4.29, 1.57], "O51": [3.28, 2.9, 7.21], "O52": [2.55, 8.77, 8.72], "O53": [7.66, 11.94, 13.48], "O54": [3.45, 11.89, 10.87], "O55": [3.1, 14.53, 11.92], "O56": [1.32, 12.4, 12.23], "O57": [5.68, 14.54, 10.8], "O58": [2.41, 15.31, 9.29], "O59": [2.36, 11.25, 8.11], "O60": [0.99, 11.76, 2.71], "O61": [1.59, 10.38, 0.25], "O62": [7.95, 1.19, 8.62], "O63": [6.45, 11.77, 10.97], "O64": [7.92, 1.33, 5.91], "O65": [0.25, 7.52, 7.42], "O66": [6.55, 3.11, 1.23], "O67": [6.94, -0.07, 11.0], "O68": [8.9, 12.85, 7.01], "O69": [6.73, 13.31, 2.24], "O70": [5.19, 7.74, 2.18], "O71": [1.44, 5.14, 7.63], "O72": [2.03, 8.49, -1.16], "O73": [3.29, 6.58, 13.56], "O74": [4.15, 3.15, 4.1], "O75": [2.82, 6.93, 0.98], "O76": [1.2, 6.7, 9.9], "O77": [-1.05, 4.84, 6.06], "O78": [6.34, 14.09, 6.29], "O79": [-0.59, 3.18, 8.2], "O80": [7.76, 10.2, 9.12], "O81": [8.13, 13.72, 4.56], "W82": [-0.1, 1.39, 7.91], "W83": [6.54, 11.37, 9.06], "W84": [9.46, 15.22, 4.28], "W85": [5.48, 3.41, 2.76], "W86": [1.13, 11.89, 7.05], "W87": [3.16, 12.92, 12.4], "W88": [1.75, 8.44, 0.72], "W89": [5.01, 3.72, 10.87], "W90": [3.12, 1.65, 3.37], "W91": [6.05, 0.86, 9.54], "W92": [7.59, 1.82, 0.3], "W93": [2.4, 5.95, 5.01], "W94": [10.13, 11.55, 6.18], "W95": [0.28, 10.89, 12.04], "W96": [0.15, 8.14, 5.63], "W97": [5.65, 9.17, 1.14], "W98": [1.84, 7.11, 8.4], "W99": [6.77, 12.91, 12.43], "W100": [3.19, 10.18, 9.94], "W101": [3.9, 1.12, 6.79], "W102": [1.99, 10.71, 3.57], "W103": [5.31, 12.41, 2.5], "W104": [9.91, 14.45, 7.63], "W105": [0.3, 4.03, 6.68], "W106": [4.0, 4.58, 7.75], "W107": [4.41, 6.02, 1.5], "W108": [7.2, 12.54, 5.62], "Na109": [6.71, 7.45, 7.45]}}, "gap_in_hse06_ev": 3.85, "gap_in_r2scan_ev": 2.79, "levels": [{"charges": "+1/0", "above_valence_edge_in_hse06_ev": 3.49, "below_conduction_edge_in_hse06_ev": 0.36, "above_valence_edge_in_r2scan_ev": 2.67, "notes_on_hse06": ["Here a carrier lies mainly on the film's atoms beyond the defect's first neighbours at charge 0, in a trap that the film has anyway or that the defect made."]}], "states_in_hse06": [{"charge": "+1", "unpaired_electrons": 0, "lowest_of_the_charges_tried_at_fermi_levels": "below 3.49 eV", "formation_energy_in_r2scan_ev": -6.15, "correction_included_in_hse06_ev": 0.19, "bonds_of_the_added_Na": "O at 2.34, O at 2.37, O at 2.38, O at 2.40 Å", "unpaired_electrons_tried_in_either_method": [0], "starts": {"HSE06": 1, "r²SCAN": 6}, "largest_force_ev_per_angstrom": 0.015, "relaxed_positions_of_atoms_that_moved_over_0.15_angstrom": {"O2": [7.05, 8.61, 0.37], "O17": [4.38, 9.47, 0.22], "O70": [5.16, 7.7, 2.36], "O73": [3.36, 6.65, 13.68], "W97": [5.69, 9.07, 1.31], "Na109": [5.1, 7.43, 12.27]}}, {"charge": "0", "unpaired_electrons": 1, "carriers": "some trapped elsewhere in the film", "lowest_of_the_charges_tried_at_fermi_levels": "above 3.49 eV", "formation_energy_in_r2scan_ev": -3.48, "bonds_of_the_added_Na": "O at 2.31, O at 2.35, O at 2.36, O at 2.39 Å", "atoms_with_most_spin": [{"atom": "W101", "spin": 0.38, "from_the_added_atom_angstrom": 8.4, "bonds": "O at 1.68, O at 1.87, O at 1.92, O at 1.94, O at 1.96 Å"}, {"atom": "W108", "spin": 0.16, "from_the_added_atom_angstrom": 8.6, "bonds": "O at 1.79, O at 1.83, O at 1.85, O at 1.90, O at 2.01, O at 2.17 Å"}], "unpaired_electrons_tried_in_either_method": [1], "starts": {"HSE06": 2, "r²SCAN": 11}, "largest_force_ev_per_angstrom": 0.05, "relaxed_positions_of_atoms_that_moved_over_0.15_angstrom": {"O2": [7.07, 8.56, 0.33], "O17": [4.4, 9.47, 0.16], "O24": [1.6, 2.13, 2.74], "O54": [3.46, 11.77, 10.97], "O70": [5.14, 7.7, 2.32], "W97": [5.7, 9.05, 1.25], "W103": [5.42, 12.34, 2.61], "Na109": [5.07, 7.4, 12.25]}}]}